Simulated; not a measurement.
{"formula": "NaCu3TiTe4", "space_group": "P-43m", "property": "band gap", "method": {"name": "HSE06, without phonons or spin–orbit coupling, but for the values that name the coupling", "program": "dft", "known_error": "In our tests on nine compounds of Cu with an early transition metal, HSE06 was usually too wide, by 0.3 eV on average, and in two such oxides of Ag it was within 0.25."}, "notes": ["The change that spin–orbit coupling makes to the gap is from HSE06 made self-consistent with it."], "values": {"band_gap_eV": 1.94, "gap_type": "indirect", "valence_top_at": "R", "conduction_bottom_at": "X", "least_direct_gap_eV": 2.15, "least_direct_gap_at": "M", "band_gap_with_spin_orbit_eV": 1.84, "least_direct_gap_with_spin_orbit_eV": 2.15}, "structure": {"cell": {"a": 6.218}, "sites": [["Na", "1a", 0, 0, 0], ["Cu", "3c", 0, 0.5, 0.5], ["Ti", "1b", 0.5, 0.5, 0.5], ["Te", "4e", 0.2619, 0.2619, 0.2619]], "relaxed_in": "r²SCAN+rVV10", "starting_structure": "a calculated one from the Open Quantum Materials Database"}, "ground_state": {"method": "r²SCAN+rVV10", "program": "dft", "energy_above_hull_meV_per_atom": 62, "band_gap_eV": 1.29, "band_gap_with_spin_orbit_eV": 1.22, "magnetic_order": "none"}, "run_times": {"this_property": ["HSE06 single point with band energies, 2 runs (9 atoms): 8 s (3×3×3 k-mesh, bands at 3 k-points) and 25 s (54 k-points, bands at 2 k-points) on 16 vCPUs.", "HSE06+SOC single point with band energies (9 atoms, 3×3×3 k-mesh, bands at 3 k-points): 2.1 min on 16 vCPUs (Intel Xeon).", "Together these used 42 vCPU-minutes."]}}